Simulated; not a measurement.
{"formula": "Na2YBiS4", "space_group": "P2/m", "property": "refractive index and optical absorption", "method": {"name": "r²SCAN with spin–orbit coupling, by independent particles, with the shift that would give HSE06's gap without the coupling, and without excitons, local fields or phonons", "program": "dft", "known_error": "In our tests it missed 15 measured gaps of compounds of Tl, Pb or Bi by 0.4 eV on average, mostly too low, and eight refractive indices were 4% too high."}, "notes": ["Each transition is smeared by 0.1 eV, which limits how well an onset is placed.", "The remaining notes are on the crystal's structure and ground state.", "Without spin–orbit coupling, the gap in r²SCAN of a compound of Pb, Bi or Po can be far wider than the real one, as it is in PbTe and Bi₂Te₃.", "With spin–orbit coupling a gap in r²SCAN is usually too narrow, so it needn't be nearer the real one than the gap without."], "structure": {"cell": {"a": 6.982, "b": 4.008, "c": 7.053, "beta": 109.15}, "sites": [["Na", "1a", 0, 0, 0], ["Na", "1e", 0.5, 0.5, 0], ["Y", "1f", 0, 0.5, 0.5], ["Bi", "1g", 0.5, 0, 0.5], ["S", "2m", 0.2375, 0, 0.7299], ["S", "2n", 0.2476, 0.5, 0.2646]], "relaxed_in": "r²SCAN", "starting_structure": "a calculated one from the Alexandria database"}, "values": {"refractive_index_at_long_wavelengths": 2.6, "electronic_permittivity": 6.74, "refractive_index_at_589_nm": 2.91, "refractive_index_at_589_nm_by_polarisation": {"nearly perpendicular to the ab plane": 2.68, "at 6° from a": 3.01, "along b": 3.02}, "birefringence_at_long_wavelengths": 0.215, "birefringence_at_589_nm": 0.335, "abbe_number": null, "onset_of_direct_absorption_at_1_per_μm_eV": 2.41, "onset_above_band_gap_eV": 0.19, "onset_of_direct_absorption_at_10_per_μm_eV": 2.81, "direct_absorption_at_589_nm_per_μm": 0, "efficiency_of_an_ideal_solar_cell_0.5_μm_thick_by_direct_absorption_percent": 12.9}, "ground_state": {"method": "r²SCAN", "program": "dft", "energy_above_hull_meV_per_atom": 1, "magnetic_order": "none"}, "notes_on_the_results": {"notes": ["Every transition is moved up by 0.32 eV, which without the coupling would make the least direct gap 2.90 eV, as in HSE06. The coupling narrows r²SCAN's least direct gap by 0.53 eV, to 2.04 eV, which the shift makes 2.36 eV. It narrows r²SCAN's band gap by 0.50 eV, and the same change turns the 2.72 eV in HSE06 into 2.22 eV.", "Some polarisation reaches 1 per μm at 2.36 eV, and at 2.56 eV all of them do, a spread of 0.20 eV. The first polarisation lies nearly perpendicular to the bc plane and the last at 3° from c, 87° apart.", "Up to 9 eV, the mean ε₂, smoothed by 0.1 eV, has a peak of 9.6 at 5.3 eV.", "The mean index rises by 0.4043 from 656 to 486 nm, for an Abbe number of 4.7, which doesn't count, since the crystal absorbs at or near those wavelengths.", "Sunlight (AM1.5G) offers 10.2 mA/cm² above the band gap of 2.22 eV, of which a film 500 nm thick on a mirror, with no reflection at its front, absorbs 7.3 by direct transitions. With only the radiative loss of a perfect absorber with that gap, a film's efficiency would be 12.9%.", "Without the coupling, by the same functional and shift, absorption would reach 1 per μm at 3.05 eV, which is 0.33 eV above its band gap of 2.72 eV; the spread between polarisations would be 0.50 eV; the index at 589 nm would be 2.72; the Abbe number would be 9.8; a film's efficiency would be 3.9%."]}, "run_times": {"this_property": ["r²SCAN single point (8 atoms, 54 k-points): 7 s on 4 vCPUs (Intel Xeon).", "HSE06 single point with band energies (8 atoms, 54 k-points, bands at 6 k-points): 9 s on 16 vCPUs (AMD EPYC).", "r²SCAN+SOC single point with band energies (8 atoms, 54 k-points, with a search for the band edges over many further k-points): 8 s on 16 vCPUs (AMD EPYC).", "r²SCAN+SOC single point with independent-particle optics (8 atoms, 96 k-points, 2,592-point k-mesh for the optics, 150 bands): 3.6 min on 16 vCPUs (AMD EPYC).", "r²SCAN single point with independent-particle optics (8 atoms, 96 k-points, 2,592-point k-mesh for the optics, 75 bands): 29 s on 16 vCPUs (AMD EPYC).", "r²SCAN single point with independent-particle optics (8 atoms, 96 k-points, 24-point k-mesh for the optics, 75 bands, k·p interpolation between the k-points): 25 s on 4 vCPUs (AMD EPYC).", "Together these used 71 vCPU-minutes."]}}